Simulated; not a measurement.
{"property": "core-level binding energies and their shifts (XPS)", "surface": "bare Al(111)", "species": "What this step leaves on the surface.", "step": "Dissociative adsorption, on bare Al(111): MoOCl₄ dissociates at its bond to Cl", "equation": "MoOCl₄ → MoOCl₃* + Cl*", "notation": "A star marks what is bound to the surface.", "molecules": ["MoOCl₄, tetrachlorooxomolybdenum"], "structure_from": "r²SCAN+rVV10 in our DFT code relaxed it, after a search with a learned potential. In that functional the step's energy is -3.52 eV, where a negative one is downhill. That doesn't show that the step occurs, and the product may have lower forms.", "series": ["Core levels after a step on several surfaces: MoOCl₄ dissociates at its bond to Cl, changing the surface", "Core levels after a step on bare Al(111): a precursor of Mo dissociates at its bond to Cl, changing the rest of the precursor"], "slab": "The slab was cut from the bulk crystal, with 4 atomic layers. The lowest 2 are held at the bulk's places. Here its cell has 64 Al, Mo, O and 4 Cl in all, on 1.10 nm², which makes 0.91 of the added species per nm².", "definition": "A binding energy is the energy that takes one electron out of that atom's core shell, with the other electrons relaxed and the nuclei held, as in the main line of an X-ray photoelectron spectrum (XPS). It counts from the Fermi level. For a shift from a gas, the clean face's work function is added. A shift is this line less the other, so that a positive one is a higher binding energy. Its initial-state part is the change in the depth of the shell's Kohn–Sham level without a hole, and its final-state part is the rest, which is negative where the hole is better screened. Satellites, multiplets and vibrations are left out.", "method": "Plane-wave PAW DFT in VASP 6.6.1, in r²SCAN, RPBE and PBEsol, all on that one structure, with a cutoff of 450 eV, real-space projectors, Gaussian smearing of 0.15 eV, a Γ-centred 3×3 mesh, and the Coulomb kernel cut off across the vacuum. The PAW files are Al_GW, Mo_sv, O and Cl_GW. Each energy is the difference of two self-consistent total energies, with and without the hole (ΔSCF). The hole is spherical and has no spin, and the rest of the core is frozen. The runs have no spin. The electron goes to the Fermi level. Our own classical correction, for a charge and its mirror image with the calculated dipole, takes out the repulsion of the hole's periodic images. Charges are Bader's, from critic2, and count the hole's own. They're only a rough guide to a shift, since a hole makes its atom's basin swell, and the border between two atoms of one element moves easily. So a species' gain of Bader electrons overstates what the hole draws from the slab, most of all where its atom is bonded to the surface. A bond here is a distance within about 0.4 Å of the sum of two covalent radii.", "scale": "The calculation gives only differences, so each functional is made to match one measured line of each element, which no shift depends on: Mo 3d5/2 at 227.9 eV from the Fermi level in molybdenum (as given by the X-Ray Data Booklet); Cl 2p3/2 at 207.39 eV in HCl gas (as given by Beach, 1985); O 1s at 539.9 eV in H2O gas (as given by Ozaki et al., 2016); Al 2p3/2 at 72.7 eV from the Fermi level in aluminium (as given by Preobrajenski et al., 2021).", "known_errors": "Our lab check was on faces of metals, clean and with atoms or small molecules. r²SCAN missed 19 measured shifts of the substrate's own top atoms by 0.07 eV on average, or 20% of their mean size (RPBE by 0.06 eV and PBEsol by 0.06 eV), and by 0.1 at most, and had the right sign in 15 of the 15 of 0.2 eV or more. It missed 34 binding energies by 0.20 eV on average, or 0.05% (RPBE by 0.26 eV and PBEsol by 0.27 eV), and by 0.7 at most. In a change of those from one species or surface to another it missed by 0.29 eV, or 23% of the changes' mean size. That met our own marks. It had no case like this one, with such a species on this sort of substrate, so these values' errors may be larger. A transition metal's own line in a compound is less sure: r²SCAN missed 6 measured shifts of Ti, Cr, Fe and Co between gases by 0.45 eV on average, or 18% (HSE06 by 0.30 eV). The scale of Mo is set in a metallic crystal, and carries over to other materials less well. On such scales r²SCAN's binding energies of gases were off from measurements by -0.1 to +0.1 eV for Sn, -1.2 to -0.3 eV for Ti, -1.1 to -0.3 eV for Cr, +0.3 to +0.4 eV for Fe and +0.2 to +0.9 eV for Co (at most 0.3%), and no other element was tested. A distance between such a line and another element's has that error too, and shifts between like compounds should be surer. On the molecules by which we chose the PAW files, r²SCAN's shifts differed on average from those of all-electron PySCF, whose whole core relaxes, by 0.17 eV for Mo (3%; 4 molecules; 0.04 eV in the final-state part alone), 0.09 eV for Cl (3%; 7 molecules; 0.03 eV in the final-state part alone), 0.03 eV for O (2%; 8 molecules; 0.05 eV in the final-state part alone) and 0.15 eV for Al (6%; 6 molecules; 0.09 eV in the final-state part alone). In tests on Al, Cu or Ru, a line moved by 0.02 eV on average and 0.07 at most with the holes twice as far apart, at the same coverage (6 holes, in PBEsol); by 0.01 eV on average and 0.02 at most with a finer k-mesh (6 holes, in PBEsol); by 0.04 eV on average and 0.14 at most with a cutoff of 600 eV and exact projectors (6 holes, in r²SCAN). At the top of a tall species the holes' distance moved one by 0.11 eV. No thicker slab of a metal was tested. No shift of a surface species from a free molecule was checked against measurements, and such a one also has the error of the face's vacuum level. The lines are for this coverage, and include the field of the species in the other cells. In three PBEsol tests outside metals, a quarter of the coverage moved a line by 0.14 to 0.37 eV, or 14 to 27% of the species' change to the vacuum level. A line also depends on its structure: bonds 0.02 Å shorter moved one molecule's Hf 4f by 0.22 eV.", "substrate": {"about": "Its own lines are of a hole in a supercell of 64 atoms of the bulk crystal, at the slab's calculated lattice. The scales' crystals have lattices of their own, so even a pure metal's line can differ a little from the one that sets its scale.", "binding_energy_eV": {"Al 2p3/2": {"r²SCAN": 72.65, "RPBE": 72.64, "PBEsol": 72.64}}, "clean_face's_work_function_eV": {"r²SCAN": 4.07, "RPBE": 3.97, "PBEsol": 4.1}, "work_function_with_the_species_in_r²SCAN_eV": 5.05}, "lines": [{"line": "Mo 3d5/2", "atom": "Mo1", "which_is": "Mo in Cl3MoO, bonded to O and 3 Cl, and to 2 Al of the surface", "atoms_like_it_with_itself": 1, "bond_lengths_ang": {"O": [1.8], "Cl": [2.28, 2.45, 2.54], "surface Al": [2.57, 2.92]}, "height_over_the_clean_face's_outermost_heavy_atom_ang": 2.3, "binding_energy_eV": {"r²SCAN": 228.68, "RPBE": 228.57, "PBEsol": 228.54}, "shifts": [{"from": "free MoOCl4's Mo bonded to O and 4 Cl", "eV": {"r²SCAN": -7.33, "RPBE": -7.03, "PBEsol": -6.9}, "initial-state_part_in_r²SCAN_eV": -3.8, "final-state_part_in_r²SCAN_eV": -3.53}], "in_r²SCAN": {"bader_charge_without_and_with_the_hole_e": [0.75, 0.47], "species'_gain_of_bader_electrons_with_the_hole": 1.11, "correction_for_the_hole's_images_already_included_eV": 0.0}}, {"line": "Cl 2p3/2", "atom": "Cl2", "which_is": "Cl, bonded to Al of the surface", "atoms_like_it_with_itself": 1, "bond_lengths_ang": {"surface Al": [2.22]}, "height_over_the_clean_face's_outermost_heavy_atom_ang": 2.3, "binding_energy_eV": {"r²SCAN": 198.03, "RPBE": 198.07, "PBEsol": 198.13}, "shifts": [{"from": "free MoOCl4's Cl bonded to Mo", "eV": {"r²SCAN": -3.69, "RPBE": -3.65, "PBEsol": -3.58}, "initial-state_part_in_r²SCAN_eV": -1.65, "final-state_part_in_r²SCAN_eV": -2.04}], "in_r²SCAN": {"bader_charge_without_and_with_the_hole_e": [-0.81, -0.11], "species'_gain_of_bader_electrons_with_the_hole": 0.44, "correction_for_the_hole's_images_already_included_eV": -0.01}}, {"line": "O 1s", "atom": "O3", "which_is": "O in Cl3MoO, bonded to Mo, and to Al of the surface", "atoms_like_it_with_itself": 1, "bond_lengths_ang": {"Mo": [1.8], "surface Al": [1.84]}, "height_over_the_clean_face's_outermost_heavy_atom_ang": 2.0, "binding_energy_eV": {"r²SCAN": 530.1, "RPBE": 530.1, "PBEsol": 530.29}, "shifts": [{"from": "free MoOCl4's O bonded to Mo", "eV": {"r²SCAN": -4.95, "RPBE": -4.85, "PBEsol": -4.73}, "initial-state_part_in_r²SCAN_eV": -2.42, "final-state_part_in_r²SCAN_eV": -2.53}], "in_r²SCAN": {"bader_charge_without_and_with_the_hole_e": [-1.18, -0.81], "species'_gain_of_bader_electrons_with_the_hole": 0.83, "correction_for_the_hole's_images_already_included_eV": 0.0}}, {"line": "Cl 2p3/2", "atom": "Cl4", "which_is": "Cl in Cl3MoO, bonded to Mo, and to Al of the surface", "atoms_like_it_with_itself": 2, "bond_lengths_ang": {"Mo": [2.54], "surface Al": [2.31]}, "height_over_the_clean_face's_outermost_heavy_atom_ang": 2.5, "binding_energy_eV": {"r²SCAN": 198.86, "RPBE": 198.88, "PBEsol": 198.95}, "shifts": [{"from": "free MoOCl4's Cl bonded to Mo", "eV": {"r²SCAN": -2.86, "RPBE": -2.84, "PBEsol": -2.77}, "initial-state_part_in_r²SCAN_eV": -0.85, "final-state_part_in_r²SCAN_eV": -2.01}], "in_r²SCAN": {"bader_charge_without_and_with_the_hole_e": [-0.74, -0.11], "species'_gain_of_bader_electrons_with_the_hole": 0.57, "range_of_the_like_atoms'_initial-state_shifts_from_this_one_eV": [0.0, 0.08], "correction_for_the_hole's_images_already_included_eV": -0.01}}, {"line": "Cl 2p3/2", "atom": "Cl5", "which_is": "Cl in Cl3MoO, bonded to Mo", "atoms_like_it_with_itself": 1, "bond_lengths_ang": {"Mo": [2.28]}, "height_over_the_clean_face's_outermost_heavy_atom_ang": 4.0, "doubt": "The hole draws much of an electron from the slab, although it lies over 4 Å above the surface. That state may be weak in a spectrum, whose main line would then lie higher.", "binding_energy_eV": {"r²SCAN": 198.03, "RPBE": 198.07, "PBEsol": 198.12}, "shifts": [{"from": "free MoOCl4's Cl bonded to Mo", "eV": {"r²SCAN": -3.69, "RPBE": -3.65, "PBEsol": -3.59}, "initial-state_part_in_r²SCAN_eV": -1.62, "final-state_part_in_r²SCAN_eV": -2.07}], "in_r²SCAN": {"bader_charge_without_and_with_the_hole_e": [-0.52, 0.02], "species'_gain_of_bader_electrons_with_the_hole": 0.83, "correction_for_the_hole's_images_already_included_eV": -0.06}}, {"line": "Al 2p3/2", "atom": "Al6", "which_is": "surface Al bonded to 7 Al, and to Cl and Mo of the species", "atoms_like_it_with_itself": 1, "bond_lengths_ang": {"Al": "2.82 to 2.99", "species Cl": [2.34], "species Mo": [2.92]}, "height_over_the_clean_face's_outermost_heavy_atom_ang": 0.3, "binding_energy_eV": {"r²SCAN": 73.1, "RPBE": 73.11, "PBEsol": 73.1}, "shifts": [{"from": "the substrate's own line", "eV": {"r²SCAN": 0.45, "RPBE": 0.46, "PBEsol": 0.45}, "initial-state_part_in_r²SCAN_eV": 0.4, "final-state_part_in_r²SCAN_eV": 0.05}], "in_r²SCAN": {"bader_charge_without_and_with_the_hole_e": [0.69, -0.57], "correction_for_the_hole's_images_already_included_eV": 0.0}}, {"line": "Al 2p3/2", "atom": "Al7", "which_is": "surface Al bonded to 9 Al, and to Cl of the species", "atoms_like_it_with_itself": 2, "bond_lengths_ang": {"Al": "2.82 to 3.00", "species Cl": [2.22]}, "height_over_the_clean_face's_outermost_heavy_atom_ang": 0.3, "binding_energy_eV": {"r²SCAN": 73.01, "RPBE": 73.03, "PBEsol": 73.03}, "shifts": [{"from": "the substrate's own line", "eV": {"r²SCAN": 0.36, "RPBE": 0.39, "PBEsol": 0.38}, "initial-state_part_in_r²SCAN_eV": 0.3, "final-state_part_in_r²SCAN_eV": 0.06}], "in_r²SCAN": {"bader_charge_without_and_with_the_hole_e": [0.7, -0.56], "range_of_the_like_atoms'_initial-state_shifts_from_this_one_eV": [0.0, 0.1], "correction_for_the_hole's_images_already_included_eV": 0.0}}, {"line": "Al 2p3/2", "atom": "Al8", "which_is": "surface Al bonded to 9 Al, and to Mo of the species", "atoms_like_it_with_itself": 1, "bond_lengths_ang": {"Al": "2.79 to 3.01", "species Mo": [2.57]}, "height_over_the_clean_face's_outermost_heavy_atom_ang": 0.1, "binding_energy_eV": {"r²SCAN": 72.35, "RPBE": 72.4, "PBEsol": 72.42}, "shifts": [{"from": "the substrate's own line", "eV": {"r²SCAN": -0.3, "RPBE": -0.25, "PBEsol": -0.23}, "initial-state_part_in_r²SCAN_eV": -0.37, "final-state_part_in_r²SCAN_eV": 0.07}], "in_r²SCAN": {"bader_charge_without_and_with_the_hole_e": [0.51, -1.24], "correction_for_the_hole's_images_already_included_eV": 0.0}}, {"line": "Al 2p3/2", "atom": "Al9", "which_is": "surface Al bonded to 9 Al, and to O of the species", "atoms_like_it_with_itself": 1, "bond_lengths_ang": {"Al": "2.75 to 3.01", "species O": [1.84]}, "height_over_the_clean_face's_outermost_heavy_atom_ang": 0.1, "binding_energy_eV": {"r²SCAN": 72.89, "RPBE": 72.91, "PBEsol": 72.9}, "shifts": [{"from": "the substrate's own line", "eV": {"r²SCAN": 0.24, "RPBE": 0.27, "PBEsol": 0.25}, "initial-state_part_in_r²SCAN_eV": 0.08, "final-state_part_in_r²SCAN_eV": 0.16}], "in_r²SCAN": {"bader_charge_without_and_with_the_hole_e": [0.79, -0.54], "correction_for_the_hole's_images_already_included_eV": 0.0}}], "agreement_of_the_functionals": {"shifts_whose_sign_they_agree_on": 9, "shifts_whose_sign_they_disagree_on": 0, "their_mean_span": "0.12 eV, or 5% of the shifts' mean size"}, "clean_face's_top_atoms'_binding_energies_in_r²SCAN_eV": ["Al bonded to 9 Al, 0.0 Å deep: 72.58", "Al bonded to 12 Al, 2.3 Å deep: 72.63"], "structure": {"about": "In Å, with z along the outward normal. The atoms with lines are numbered, and the rest of the species and the slab's nearest atoms follow.", "cell_ang": [[11.281, 0.0, 0.0], [-5.641, 9.77, 0.0], [0.0, 0.0, 21.0]], "atoms": ["Mo1 0.00 0.00 0.00", "Cl2 -0.59 4.19 0.04", "O3 -0.68 -1.64 -0.31", "Cl4 2.23 -1.20 0.17", "Cl5 0.76 1.27 1.74", "Al6 -1.93 0.93 -1.98", "Al7 -0.52 3.39 -2.03", "Al8 0.88 0.95 -2.22", "Al9 -0.59 -1.68 -2.15", "Cl -2.24 0.93 0.34", "Al 2.30 -1.55 -2.11", "Al -1.96 -4.05 -2.36", "Al 0.89 -4.02 -2.35", "Al 2.31 3.34 -2.34", "Al -0.54 1.70 -4.51", "Al -3.38 -1.55 -2.37", "Al -3.34 3.33 -2.36", "Al 0.90 5.81 -2.39", "Al 0.89 -0.76 -4.50", "Al -1.94 5.82 -2.38", "Al 3.71 0.90 -2.36", "Al 2.27 1.69 -4.62", "Al -4.77 0.89 -2.35", "Al -0.53 -3.17 -4.62", "Al -1.89 -0.71 -4.54", "Al -1.90 4.14 -4.59", "Al 0.86 4.12 -4.60", "Al -3.32 1.69 -4.61"]}, "run_times": ["the ground state of a slab in VASP, in PBEsol and then RPBE and then r²SCAN (70 atoms): 511 s on 16 vCPUs (Intel Xeon).", "a core hole of a slab in VASP, in PBEsol and then RPBE and then r²SCAN, 9 runs (70 atoms): 436 to 656 s each on 16 vCPUs (AMD EPYC, Intel Xeon)."]}